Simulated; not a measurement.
{"formula": "CoAsO4", "space_group": "I4_1md", "property": "lattice thermal conductivity", "of": {"temperature_K": 300}, "method": {"name": "the phonons' Boltzmann equation with three-phonon, four-phonon and isotope scattering, and wave-like tunnelling between branches, on forces from r²SCAN+U", "program": "The DFT code, phono3py 4.13 and FourPhonon 1.3, with our own scripts for the force constants", "known_error": "In our test of r²SCAN near 300 K on 44 crystals that are bonded in three dimensions, it lay typically 13% above single crystals' measured values and 50% above polycrystals', and one in ten was off by a factor of 2."}, "notes": ["The conductivity is a mean over directions, for the perfect lattice as it is at 0 K, whether or not that survives to this temperature.", "The force constants were fitted to the forces in 118 randomly displaced supercells, with Born charges found by perturbation theory with r²SCAN+U.", "The strongest bonds set the cubic forces' share, which says little of a loosely held atom.", "The carriers' medians are weighted by the heat that each mode carries, and that of the free path needn't be the product of the other two. These medians follow whichever modes still carry the heat, so more scattering can raise them.", "Branches are counted from the lowest at each wavevector.", "The phonons' mesh has 686 wavevectors, and a listed mode's share of the heat is that of all its equivalent wavevectors together. The modes nearest Γ also stand for the longer waves that the mesh misses, so their shares, and those of the lowest frequencies, depend on the mesh.", "Tunnelling between branches is in the conductivity, and is left out of the shares of the heat and of the medians.", "The grains' walls are taken to scatter every phonon. The values by axis within one grain include tunnelling.", "The crystal is taken as perfectly ordered, and any mixing of its elements on one kind of site, as in a solid solution, would usually lower the conductivity, and greatly if their masses differ widely.", "An element's sites are numbered in the order in which the structure lists them.", "Wavevectors q are in the reciprocal axes of the conventional cell.", "The remaining notes are on the crystal's structure and ground state.", "In a compound of low-spin Fe, Co or Ni without moments, the gap in r²SCAN+U can be too wide as well as too narrow."], "caution": "The crystal's structure or ground state is in some doubt; see the notes after the results.", "structure": {"cell": {"a": 6.149, "c": 5.677}, "sites": [["Co", "4a", 0, 0, 0], ["As", "4a", 0, 0, 0.4877], ["O", "8b", 0, 0.1908, 0.7369], ["O", "8b", 0, 0.1927, 0.2533]], "relaxed_in": "r²SCAN+U (U = 2.3 eV on Co)", "starting_structure": "a calculated one from the Alexandria database"}, "values": {"conductivity_W_per_m_K": 38, "conductivity_by_axis_W_per_m_K": {"a": 29, "b": 29, "c": 55}, "isotopically_pure_conductivity_W_per_m_K": 38, "conductivity_in_100_nm_grains_W_per_m_K": 20, "conductivity_by_axis_within_one_100_nm_grain_W_per_m_K": {"a": 16, "b": 16, "c": 28}, "frequency_below_which_heat_is_carried_in_100_nm_grains_cm-1": {"50%": 161, "90%": 342}, "percent_of_heat_by_the_lowest_three_branches_in_100_nm_grains": 59, "lattice_thermal_diffusivity_mm2_per_s": 12, "isochoric_heat_capacity_MJ_per_m3_K": 3.05, "heat_carriers": {"median_free_path_nm": 73, "median_speed_km_per_s": 5.0, "median_lifetime_ps": 14, "percent_of_heat_capacity_that_carries_half_the_heat": 1.6}, "frequency_below_which_heat_is_carried_cm-1": {"50%": 128, "90%": 280}, "percent_of_heat_by_frequency_cm-1": {"0 to 50": 13, "50 to 100": 22, "100 to 150": 25, "150 to 200": 16, "200 to 250": 10, "250 to 300": 6, "300 to 350": 3, "350 to 400": 2, "over 400": 3}, "percent_of_heat_by_branch": {"1": 28, "2": 23, "3": 20, "4": 10, "5": 2, "6": 3, "7 to 36": 14}, "modes_that_carry_the_most_heat": [{"branch": 2, "at": "q = (1/7, 0, 0)", "equivalent_wavevectors": 4, "frequency_cm-1": 42, "speed_km_per_s": 5.3, "lifetime_ps": 160, "percent_of_heat": 4.9}, {"branch": 3, "at": "q = (1/7, 0, 1/7)", "equivalent_wavevectors": 8, "frequency_cm-1": 106, "speed_km_per_s": 9.2, "lifetime_ps": 25, "percent_of_heat": 4.0}, {"branch": 3, "at": "q = (0, 0, 1/7)", "equivalent_wavevectors": 2, "frequency_cm-1": 85, "speed_km_per_s": 10.0, "lifetime_ps": 63, "percent_of_heat": 3.8}, {"branch": 1, "at": "q = (1/7, 0, 1/7)", "equivalent_wavevectors": 8, "frequency_cm-1": 48, "speed_km_per_s": 5.1, "lifetime_ps": 57, "percent_of_heat": 3.0}, {"branch": 3, "at": "q = (1/7, 1/7, 1/7)", "equivalent_wavevectors": 8, "frequency_cm-1": 117, "speed_km_per_s": 8.7, "lifetime_ps": 18, "percent_of_heat": 2.4}, {"branch": 4, "at": "q = (1/7, 0, 2/7)", "equivalent_wavevectors": 8, "frequency_cm-1": 176, "speed_km_per_s": 8.9, "lifetime_ps": 18, "percent_of_heat": 2.0}, {"branch": 3, "at": "q = (1/7, 0, 0)", "equivalent_wavevectors": 4, "frequency_cm-1": 71, "speed_km_per_s": 9.0, "lifetime_ps": 23, "percent_of_heat": 2.0}, {"branch": 1, "at": "q = (0, 0, 1/7)", "equivalent_wavevectors": 2, "frequency_cm-1": 44, "speed_km_per_s": 5.2, "lifetime_ps": 120, "percent_of_heat": 1.9}], "heat_capacity_weighted_anharmonic_linewidth_percent_of_frequency": 0.6, "cubic_forces_at_classical_thermal_displacements_percent_of_harmonic": 10, "four_phonon_percent_of_heat_carrying_phonons_scattering": 6, "tunnelling_percent_of_conductivity": 1}, "ground_state": {"method": "r²SCAN+U", "program": "dft", "energy_above_hull_meV_per_atom": 29, "magnetic_order": "none"}, "notes_on_the_results": {"notes": ["The conductivity would be 6% higher without four-phonon scattering, and 1% lower in the relaxation-time approximation.", "Our own correction for the longest sound waves, which phono3py's mesh samples poorly, gives 12% of the conductivity.", "By the fitted force constants, the lowest optical mode at Γ is 118 cm⁻¹, moving the atoms mostly perpendicular to c, with 100% of its kinetic energy on O (55% on O2 and 45% on O1); and the lowest mode of the waves that double the cell, at the zone-boundary point q = (0, 0, 1), is 146 cm⁻¹, moving the atoms mostly perpendicular to c, with 68% of its kinetic energy on As, 17% on Co and 15% on O. A mode can be low because its atoms are heavy, so these shares needn't show which atom is held most loosely.", "A separate calculation of its harmonic spectrum, by frozen waves, found no imaginary mode at its own wavevectors.", "The remaining notes are on the crystal's structure and ground state.", "Learned potentials relaxed some other structures of this formula and put them higher, and DFT didn't calculate them, so one may still be lower."]}, "run_times": {"this_property": ["Drawing of randomly displaced supercells: 2 s on 4 vCPUs (AMD EPYC).", "r²SCAN+U single point, 100 runs: from 9 s (36 atoms, 9 k-points) to 30 s (60 atoms, 2×2×2 k-mesh) on 4 vCPUs (AMD EPYC), summing to 32 min.", "r²SCAN+U single point, 22 runs (60 atoms): from 7 s to 12 s (both of those: 12 k-points) on 16 vCPUs (AMD EPYC), summing to 3.5 min.", "r²SCAN+U DFPT permittivity and Born charges with their ground state (12 atoms, 144 k-points, further k-points of its own for the field's response): 18 s on 16 vCPUs (AMD EPYC).", "phono3py and FourPhonon, phonon Boltzmann transport with three-phonon scattering and randomly sampled four-phonon processes, after a fit of force constants to given forces (12 atoms, 686 three-phonon q-points): 2.8 min on 16 vCPUs (AMD EPYC).", "Together these used 3.9 vCPU-hours."]}}